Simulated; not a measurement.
{"formula": "AgPS3", "space_group": "P4_2/mnm", "property": "Bader charges", "method": {"name": "r²SCAN+rVV10, with Bader's analysis of the density", "program": "our DFT code", "known_error": "In our tests on over 100 crystals, our DFT code's and VASP's mean charges of an element differed by 0.01 e in the median, and by about 0.3 e at most, in perchlorates, where our DFT code's match a calculation with all the electrons."}, "notes": ["Sites are numbered by element in the order of the structure's list, and are given only where an element's atoms differ by 0.05 e or more.", "A Bader charge is not an oxidation state: in a salt it's usually smaller, and in an alloy it also counts how the atoms share the space.", "Our own script averages the atoms' charges, and gives any maximum of the density on a bond between two like atoms of a non-metal or metalloid to those atoms.", "The remaining notes are on the crystal's structure and ground state.", "r²SCAN+rVV10 puts Cu's and Ag's filled d levels too high, so such a compound's gap is typically 0.6 to 1.1 eV too narrow, and can close."], "caution": "The crystal's structure or ground state is in some doubt; see the notes after the results.", "values": {"mean_charges_e": {"Ag": 0.45, "P": 1.57, "S": -0.67}, "charges_of_unlike_sites_e": {"S1": -0.52, "S2": -0.75}, "mean_basin_volumes_Å3": {"Ag": 21.8, "P": 10.8, "S": 27.9}}, "structure": {"cell": {"a": 5.345, "c": 16.301}, "sites": [["Ag", "4d", 0, 0.5, 0.25], ["P", "4e", 0, 0, 0.0878], ["S", "4f", 0.2074, 0.2074, 0], ["S", "8j", 0.2678, 0.2678, 0.3526]], "relaxed_in": "r²SCAN+rVV10", "starting_structure": "a guess, made by putting other elements into another crystal's structure, and relaxing or resizing it with learned potentials"}, "ground_state": {"method": "r²SCAN+rVV10", "program": "our DFT code", "energy_above_hull_meV_per_atom": 21, "magnetic_order": "none"}, "notes_on_the_results": {"notes": ["The remaining notes are on the crystal's structure and ground state.", "The crystal lies 21 meV per atom above another structure of this formula, a measured one (COD 2105351) in space group C2/m."]}, "run_times": {"this_property": ["Our DFT code, r²SCAN+rVV10 single point with Bader charges (20 atoms, 100 k-points): 13 s on 16 vCPUs (AMD EPYC)."]}}